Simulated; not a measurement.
{"series": "Loss of an alkene from X in Zr(OMe)3X, in the gas", "what_changes": "the ligand X", "about": "These values are gathered from the members' own records, and the series may have further members that aren't given here. A pair of members is compared in the methods that have both. The methods disagree on it if two put it in opposite orders, each by more than any stated margin, and it's otherwise too close to tell if one is within that margin. Signs are counted likewise. A percentage is null where the mean size is within the margin. Agreement between methods doesn't show that they're right.", "quantities": [{"quantity": "the reaction's enthalpy at 298 K, in kJ/mol", "methods_and_checks": ["Single points, in Gaussian bases, on PBE0-D3(BJ) structures, with shared vibrational and spin–orbit terms. CCSD(T) is in a triple-zeta basis, with MP2's correction to quadruple zeta. A member may never have been made. The check that follows covers only the members that are marked as within it. On 16 measured enthalpies of reductive elimination (of H2, CH4, SiH4 or a halogen, mostly from groups 13 and 14), ωB97M-V is off by a mean of 11 kJ/mol (3.7%), and passes the marks that were set beforehand."], "members": [{"member": "Zr(NHtBu)(OMe)3 (X = NHtBu, tert-butylamido)", "ωB97M-V": 69.2, "PBE0-D3(BJ)": 76.3, "r²SCAN-D4": 69.8, "ωB97M(2)": 73.9, "CCSD(T)": 72.9}, {"member": "Zr(NEtMe)(OMe)3 (X = NEtMe, ethylmethylamido)", "ωB97M-V": 84.8, "PBE0-D3(BJ)": 98.8, "r²SCAN-D4": 90.8, "ωB97M(2)": 88.1, "CCSD(T)": 83.8}, {"member": "Zr(NEt2)(OMe)3 (X = NEt2, diethylamido)", "ωB97M-V": 78.1, "PBE0-D3(BJ)": 92.3, "r²SCAN-D4": 84.4, "ωB97M(2)": 81.8, "CCSD(T)": 77.4}, {"member": "Zr(NiPr2)(OMe)3 (X = NiPr2, diisopropylamido)", "ωB97M-V": 68.9, "PBE0-D3(BJ)": 78.6, "r²SCAN-D4": 70.2, "ωB97M(2)": 73.0, "CCSD(T)": 70.6}, {"member": "Zr(OMe)3(OEt) (X = OEt, ethoxo)", "ωB97M-V": 60.8, "PBE0-D3(BJ)": 76.4, "r²SCAN-D4": 69.6, "ωB97M(2)": 64.3, "CCSD(T)": 59.2}, {"member": "Zr(OMe)3(OiPr) (X = OiPr, isopropoxo)", "ωB97M-V": 66.9, "PBE0-D3(BJ)": 78.2, "r²SCAN-D4": 73.2, "ωB97M(2)": 71.2, "CCSD(T)": 67.7}, {"member": "Zr(OMe)3(OtBu) (X = OtBu, tert-butoxo)", "ωB97M-V": 70.2, "PBE0-D3(BJ)": 77.2, "r²SCAN-D4": 73.9, "ωB97M(2)": 75.2, "CCSD(T)": 72.9}], "agreement": {"margin": 4.0, "all methods": {"on_each_member's_sign": {"agree": 7, "disagree": 0}, "on_each_pair's_order": {"agree": 11, "disagree": 0, "too_close_to_tell": 10}}, "PBE0-D3(BJ) against ωB97M-V": {"on_each_member's_sign": {"agree": 7, "disagree": 0}, "on_each_pair's_order": {"agree": 11, "disagree": 0, "too_close_to_tell": 10}, "mean_difference": 11.3, "mean_absolute_difference_as_percent_of_the_mean_size": 15.8, "mean_absolute_difference_in_changes_between_members_as_percent_of_their_mean_size": 46.3}, "r²SCAN-D4 against ωB97M-V": {"on_each_member's_sign": {"agree": 7, "disagree": 0}, "on_each_pair's_order": {"agree": 12, "disagree": 0, "too_close_to_tell": 9}, "mean_difference": 4.71, "mean_absolute_difference_as_percent_of_the_mean_size": 6.6, "mean_absolute_difference_in_changes_between_members_as_percent_of_their_mean_size": 38.9}, "ωB97M(2) against ωB97M-V": {"on_each_member's_sign": {"agree": 7, "disagree": 0}, "on_each_pair's_order": {"agree": 15, "disagree": 0, "too_close_to_tell": 6}, "mean_difference": 4.09, "mean_absolute_difference_as_percent_of_the_mean_size": 5.7, "mean_absolute_difference_in_changes_between_members_as_percent_of_their_mean_size": 8.5}, "CCSD(T) against ωB97M-V": {"on_each_member's_sign": {"agree": 7, "disagree": 0}, "on_each_pair's_order": {"agree": 15, "disagree": 0, "too_close_to_tell": 6}, "mean_difference": 0.8, "mean_absolute_difference_as_percent_of_the_mean_size": 2.4, "mean_absolute_difference_in_changes_between_members_as_percent_of_their_mean_size": 26.9}}}, {"quantity": "the saddle point's enthalpy over the separate reactants at 298 K, in kJ/mol", "methods_and_checks": ["Single points, in Gaussian bases, on PBE0-D3(BJ) structures, with shared vibrational and spin–orbit terms. CCSD(T) is in a triple-zeta basis, with MP2's correction to quadruple zeta. A member may never have been made. The check that follows covers only the members that are marked as within it. A check on 9 measured activation energies (of β-hydride elimination from alkyls of B, Al and Ga, and of the decay of SiH4, Si2H6 and GeH4) missed its marks, as only 5 gave a saddle in PBE0. With ωB97M-V added for such saddles, 9 of the same cases give one, and ωB97M-V is off by a mean of 10 kJ/mol (6.3%), and most on Si2H6, whose saddle lies under its products. Its changes between like molecules are 83% off, and too few are clear for a verdict."], "members": [{"member": "Zr(NHtBu)(OMe)3 (X = NHtBu, tert-butylamido)", "ωB97M-V": 288.0, "PBE0-D3(BJ)": 279.8, "r²SCAN-D4": 274.6, "ωB97M(2)": 290.3, "CCSD(T)": 289.6}, {"member": "Zr(NEtMe)(OMe)3 (X = NEtMe, ethylmethylamido)", "ωB97M-V": 278.9, "PBE0-D3(BJ)": 272.9, "r²SCAN-D4": 267.8, "ωB97M(2)": 279.5, "CCSD(T)": 278.0}, {"member": "Zr(NEt2)(OMe)3 (X = NEt2, diethylamido)", "ωB97M-V": 274.3, "PBE0-D3(BJ)": 268.2, "r²SCAN-D4": 263.7, "ωB97M(2)": 275.2, "CCSD(T)": 273.8}, {"member": "Zr(NiPr2)(OMe)3 (X = NiPr2, diisopropylamido)", "ωB97M-V": 271.6, "PBE0-D3(BJ)": 266.2, "r²SCAN-D4": 259.9, "ωB97M(2)": 273.4, "CCSD(T)": 272.7}, {"member": "Zr(OMe)3(OEt) (X = OEt, ethoxo)", "ωB97M-V": 276.4, "PBE0-D3(BJ)": 272.1, "r²SCAN-D4": 256.9, "ωB97M(2)": 276.2, "CCSD(T)": 279.1}, {"member": "Zr(OMe)3(OiPr) (X = OiPr, isopropoxo)", "ωB97M-V": 267.5, "PBE0-D3(BJ)": 261.0, "r²SCAN-D4": 244.0, "ωB97M(2)": 266.8, "CCSD(T)": 271.8}, {"member": "Zr(OMe)3(OtBu) (X = OtBu, tert-butoxo)", "ωB97M-V": 254.3, "PBE0-D3(BJ)": 246.4, "r²SCAN-D4": 228.5, "ωB97M(2)": 254.4, "CCSD(T)": 261.9}], "agreement": {"margin": 4.0, "all methods": {"on_each_member's_sign": {"agree": 7, "disagree": 0}, "on_each_pair's_order": {"agree": 15, "disagree": 1, "too_close_to_tell": 5}}, "PBE0-D3(BJ) against ωB97M-V": {"on_each_member's_sign": {"agree": 7, "disagree": 0}, "on_each_pair's_order": {"agree": 18, "disagree": 0, "too_close_to_tell": 3}, "mean_difference": -6.34, "mean_absolute_difference_as_percent_of_the_mean_size": 2.3, "mean_absolute_difference_in_changes_between_members_as_percent_of_their_mean_size": 13.4}, "r²SCAN-D4 against ωB97M-V": {"on_each_member's_sign": {"agree": 7, "disagree": 0}, "on_each_pair's_order": {"agree": 17, "disagree": 0, "too_close_to_tell": 4}, "mean_difference": -16.5, "mean_absolute_difference_as_percent_of_the_mean_size": 6.0, "mean_absolute_difference_in_changes_between_members_as_percent_of_their_mean_size": 60.8}, "ωB97M(2) against ωB97M-V": {"on_each_member's_sign": {"agree": 7, "disagree": 0}, "on_each_pair's_order": {"agree": 17, "disagree": 0, "too_close_to_tell": 4}, "mean_difference": 0.686, "mean_absolute_difference_as_percent_of_the_mean_size": 0.3, "mean_absolute_difference_in_changes_between_members_as_percent_of_their_mean_size": 10.7}, "CCSD(T) against ωB97M-V": {"on_each_member's_sign": {"agree": 7, "disagree": 0}, "on_each_pair's_order": {"agree": 16, "disagree": 0, "too_close_to_tell": 5}, "mean_difference": 2.27, "mean_absolute_difference_as_percent_of_the_mean_size": 1.0, "mean_absolute_difference_in_changes_between_members_as_percent_of_their_mean_size": 28.5}}}]}